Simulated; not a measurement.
{"formula": "CdGaPS", "space_group": "R3m", "property": "point defect", "of": {"defect": "Ga vacancy"}, "method": {"name": "HSE06 supercell at one k-point, with the atoms held where r²SCAN left them after a search in PBEsol, and corrected for its size", "program": "VASP 6.6.1, with our DFT code for the band gap and the permittivities, and pydefect 0.10.1 for the correction"}, "notes": ["Charges from +3 to −3 were calculated, in a supercell of 48 atoms whose images lie 10.6 Å apart. There, at one mean-value k-point, away from Γ, VASP relaxed 43 defect structures with PBEsol, and then, with r²SCAN, the best at each charge that the defect held. A relaxation stops, often at its first step in the second functional, once it is predicted to gain under 4 meV more in the first or 8 meV in the second, and that gain is counted. One that runs out of steps may have up to 50 meV left. The size correction (after Kumagai and Oba) uses a static permittivity of 10.5 to 10.6 by axis.", "At a charge of −1 or above, the vacancy's holes can bond the anions around it in many ways. So further starting structures brought those anions together, or moved one towards the empty site. The most promising new structures, if any, were also relaxed in r²SCAN, and count where it finds them clearly lower. A still lower one isn't ruled out.", "The remaining notes are on the crystal's structure and ground state.", "The gap in r²SCAN is typically 20 to 30% too narrow, by our tests."], "caution": "Some of these results are doubtful; see the notes after them.", "values": {"host_band_gap_eV": 2.13, "stable_charges": [3, 1, -2, -3], "transition_levels": [{"charges": "+3/+1", "above_valence_band_eV": 0.66, "below_conduction_band_eV": 1.46}, {"charges": "+1/-2", "above_valence_band_eV": null, "below_conduction_band_eV": null}, {"charges": "-2/-3", "above_valence_band_eV": 1.61, "below_conduction_band_eV": 0.52}]}, "structure": {"cell": {"a": 3.949, "c": 19.997}, "sites": [["Cd", "3a", 0, 0, 0], ["Ga", "3a", 0, 0, 0.4949], ["P", "3a", 0, 0, 0.1261], ["S", "3a", 0, 0, 0.6112]], "relaxed_in": "r²SCAN", "starting_structure": "a calculated one, made by putting other elements into a structure from the Materials Project or the Crystallography Open Database and relaxing it with the learned potential PET-OMat"}, "ground_state": {"method": "r²SCAN", "program": "our DFT code", "energy_above_hull_meV_per_atom": 39, "magnetic_order": "none"}, "notes_on_the_results": {"notes": ["VASP then ran HSE06 on seven of the defect's structures and on the perfect cell, with the atoms held. Those are the states that were stable in r²SCAN or might become so, and the hybrid hasn't tested any other charge. The valence-band top is the perfect cell's highest level, moved by r²SCAN's step from its k-point to the true top, and the gap of 2.1 eV is HSE06's by our DFT code.", "A hybrid can put a charge's structures and spins in another order than r²SCAN does, and tends to favour bonds between anions. So any other one that r²SCAN had relaxed was to be repeated too, if by r²SCAN's differences of energy it would come within 0.2 eV of being stable in HSE06, or within 0.8 eV where it has more such bonds than r²SCAN's choice. That added three runs, at a charge of −1. For the charge of −1, a state with two more such bonds and no unpaired electron lies 0.20 eV below the first one that HSE06 ran, and takes its place. r²SCAN had put it 0.05 eV above its own choice.", "As the Fermi level rises through the gap, the defect's charge goes from +3 to +1, then −2, then −3. (+3/+1) lies 0.66 eV above the valence-band top and 1.46 eV below the conduction-band bottom. It takes more than one electron at once (negative U), and there the charge +2 lies 0.37 eV higher. (−2/−3) lies 1.61 eV above the valence-band top and 0.52 eV below the conduction-band bottom.", "At a charge of −3, its nearest S (at first 2.33 Å away) moves about 0.05 Å inwards, and its 3 nearest P (at first 2.39 Å away) move about 0.15 Å inwards. At a charge of −2, with one unpaired electron and 65% of the atoms' spin on one P, its nearest S (at first 2.33 Å away) moves about 0.1 Å inwards, and its 3 nearest P (at first 2.39 Å away) move by up to 0.2 Å outwards and 0.2 Å inwards. At a charge of +1, one P atom nearby moves 2.4 Å, into the empty site, and then has 1 S at 2.16 Å and 2 P at 2.27 Å. At a charge of +3, one P atom nearby moves 2.4 Å, into the empty site, and then has 1 S at 2.15 Å and 2 P at 2.26 Å.", "At a charge of +1 and +3 it has in effect become P on Ga's site beside a vacancy of P. No barrier to that change was calculated, so a plain vacancy may persist, with other levels. Only the nearest neighbours are listed, so longer bonds may be left out.", "Separate calculations, on this crystal or similar ones, suggest that, at a charge of −2 or −3, the vacancy may have a lower structure than this search found, in which an atom of another element has left its own site for the empty one. So the values that this is estimated to change most aren't given, and others may be off by some tenths of an eV. The other values and notes are for the structures that were found, which may persist behind a barrier that wasn't calculated."], "on_the_method": {"known_error": "This sort of defect wasn't checked systematically, but donors' levels deeper than 0.1 eV were 0.3 eV from measured ones on average, and anion vacancies' 0.5 eV."}}, "run_times": {"this_property": ["Our DFT code, r²SCAN single point (4 atoms, 108 k-points): 5 s on 4 vCPUs (AMD EPYC).", "Our DFT code, HSE06 single point (4 atoms, 108 k-points): 11 s on 16 vCPUs (AMD EPYC).", "Our DFT code, r²SCAN single point with band energies (4 atoms, 256 k-points, bands at 4 k-points): 8 s on 4 vCPUs (AMD EPYC).", "Our DFT code, r²SCAN DFPT Γ-point phonons, permittivity and Born charges with their ground state (4 atoms, 196 k-points, 784-point k-mesh for the density and further k-points of its own for the field's response): 95 s on 4 vCPUs (AMD EPYC).", "pydefect, finite-size charge corrections, 59 runs: 2 to 3 s each on 4 vCPUs, summing to 2.2 min.", "Its runs, timed or not, include those on the perfect crystal, and the semilocal search for the defect's structures."]}}